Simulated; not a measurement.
{"formula": "KPuS2", "space_group": "R-3m", "property": "magnetic ground state among collinear orders", "method": {"name": "r²SCAN+rVV10", "program": "dft", "known_error": "On compounds of Ce, Yb and the actinides in our tests, it told rightly whether a magnet has a net moment or is an antiferromagnet in 29 of 41, and gave moments to 30 of 43 that have no magnetic order."}, "notes": ["The moments are spins alone, and a site's is that within a sphere whose radius is about 0.4 of its atom's shortest bond.", "The values with spin–orbit coupling rest on a further run, with no atom moved and the spins started along c. All the others leave it out. A small change in an actinide's spin doesn't show that the coupling matters little.", "A partly filled 5f shell has several states in r²SCAN, and a calculation can end in one that is up to 0.1 eV per atom above the lowest, with another gap and another ranking of the magnetic orders.", "The moments on plutonium are the spins alone, without the orbital moment, which opposes the spin and is usually as large or larger. The real moments on plutonium, and their order, may be quite different, or they may vanish. With five 5f electrons plutonium's real moment is about 1 μB at most, and with six it is zero, so a larger spin here doesn't mean a larger real moment.", "r²SCAN puts the filled 5f levels of plutonium too high and the empty ones too low, so the real gap may be much wider than r²SCAN's."], "caution": "Some of these results are doubtful; see the notes after them.", "structure": {"cell": {"a": 4.143, "c": 21.653}, "sites": [["K", "3a", 0, 0, 0], ["Pu", "3b", 0, 0, 0.5], ["S", "6c", 0, 0, 0.2354]], "relaxed_in": "r²SCAN+rVV10", "starting_structure": "a calculated one from the Alexandria database"}, "values": {"magnetic_order": "ferromagnetic", "kind_of_order_is_decided_in_this_method": false, "net_moment_μB_per_formula_unit": 5.0, "magnetisation_T": 0.54, "site_moments_μB": {"Pu": 4.74, "S": -0.06}, "with_spin_orbit": {"sizes_of_spin_moments_μB": {"Pu": 4.56}, "net_spin_moment_μB_per_formula_unit": 4.85}, "without_it_on_the_same_k_points": {"sizes_of_spin_moments_μB": {"Pu": 4.74}, "net_spin_moment_μB_per_formula_unit": 5.0}, "list_of_orders_from_another_structure_or_filling": [{"order": "spins opposed in 2/3 of the Pu–Pu pairs at 4.14 Å, 1/3 at 7.18 Å and 1/3 at 7.58 Å", "energy_meV_per_magnetic_atom": -183}, {"order": "spins opposed in 2/3 of the Pu–Pu pairs at 4.14 Å, 2/3 at 7.18 Å and 1/3 at 7.58 Å", "energy_meV_per_magnetic_atom": -175}, {"order": "spins opposed in 2/3 of the Pu–Pu pairs at 4.14 Å, 2/3 at 7.18 Å and 2/3 at 7.58 Å", "energy_meV_per_magnetic_atom": -175}, {"order": "parallel spins", "energy_meV_per_magnetic_atom": 0}]}, "ground_state": {"method": "r²SCAN+rVV10", "program": "dft", "energy_above_hull_meV_per_atom": 0}, "notes_on_the_results": {"notes": ["By their coarse meshes of k-points, the list's energies can be several meV off.", "The magnetic order is undecided, since an order that lay near or below parallel spins in rougher runs has no final run on this structure. The values are for the lowest that has one.", "This is the lowest state found from five collinear starts. The list's distances and energies, per Pu, are from rougher runs with fewer k-points, on the structure to which parallel spins first relaxed. With the two compared states relaxed and with the full k-points, the best other state lies 7.2 meV per Pu higher. The gap depends on the magnetic order: on the k-points of the final runs in r²SCAN+rVV10, an order with opposed spins at +7.2 meV per Pu has a gap about 0.6 eV wider than the given order's. The list leaves out further states, from +0.4 up. In the list, the state at 0 is a metal.", "Parallel spins gain 192 meV per Pu by a distortion that changes the crystal's symmetry, to which an opposed order led. Much of that gain may come from another filling of the f orbitals, and not from the atoms' moves.", "A distortion to a lower symmetry strains the crystal by up to 0.7%, which is averaged out in the structure that is given.", "Another order, which lay 0.4 meV per Pu above parallel spins in the rougher runs, has no final run on this state's structure. So their lead may be smaller.", "The list is from before parallel spins gained 192 meV per Pu, so its differences hold much of that gain, and aren't couplings of the spins."]}}